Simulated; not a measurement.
{"formula": "HfTi2Pd4As4", "space_group": "Pm", "property": "orbital make-up of the electronic states", "method": {"name": "r²SCAN, with Löwdin's projections of the states", "program": "our DFT code", "known_error": "In our tests on 61 crystals, our DFT code and VASP agreed within 0.05 eV on a centre and 1 point on a share nine times in ten, but another choice of orbitals often changes a share by 10 to 60% of itself, and typically moves a centre by 0.1 eV, or by 0.3 for an early metal's d and 0.7 for a metal's p."}, "notes": ["Our DFT code projects the states on free atoms' orbitals, made orthogonal by Löwdin's method, and our own script averages over energy, so counts and shares are approximate.", "A shell's centre is the mean energy of the middle 80% of its filled states, over all its element's atoms, and its marks are the means around their 10% and 90% points. Its count includes its share of the bonds, so a formally empty shell has one too.", "Energies are from the Fermi level, and states are counted down to −12 eV, or −17 for Hf 5d, Ti 3d, As 4s and As 4p. A shell may have gaps between its marks, so its centre is a mean and needn't be a level. Weight in a distant band can pull a mark far out, and the centre too.", "Densities of states are of both spins, and are converged to about 5%, except beside narrow peaks and in dips. Those at the Fermi level are averaged over about 0.1 eV, so beside a steep edge they take in its tail.", "The rest of the states lies in shells that aren't named, such as most elements' outer s, or in no orbital, as between the atoms. Most metals' empty p shells aren't projected on, so their neighbours' counts and shares take in part of that weight.", "These states are calculated without spin–orbit coupling, which would split Hf 5d."], "values": {"filled_shells": {"Hf 5d": {"electrons_per_atom": 3.1, "centre_eV": -3.18, "lower_mark_eV": null, "upper_mark_eV": -0.7}, "Ti 3d": {"electrons_per_atom": 2.9, "centre_eV": -2.26, "lower_mark_eV": -6.0, "upper_mark_eV": -0.6}, "Pd 4d": {"electrons_per_atom": 9.2, "centre_eV": -3.76, "lower_mark_eV": -5.7, "upper_mark_eV": -1.7}, "As 4s": {"electrons_per_atom": 1.6, "centre_eV": -12.1, "lower_mark_eV": -13.0, "upper_mark_eV": -7.2}, "As 4p": {"electrons_per_atom": 3.8, "centre_eV": -4.19, "lower_mark_eV": -6.4, "upper_mark_eV": -1.1}}, "states_at_the_fermi_level_per_eV_per_atom": 0.16, "mean_states_per_eV_per_atom_in_ranges_from_the_fermi_level": {"−1.5 to 0 eV": 0.53, "−0.3 to 0 eV": 0.16, "0 to 0.3 eV": 0.4, "0 to 1.5 eV": 0.74}, "shares_at_the_fermi_level_percent": {"Ti 3d": 49, "Pd 4d": 18, "As 4p": 15, "Hf 5d": 13, "As 4s": 1, "the rest": 5}, "states_at_the_fermi_level_per_eV_per_atom_of_its_element": {"Hf 5d": 0.23, "Ti 3d": 0.44, "Pd 4d": 0.081, "As 4s": 0.004, "As 4p": 0.067}}, "structure": {"cell": {"a": 6.491, "b": 3.841, "c": 7.583, "beta": 90.75}, "sites": [["Hf", "1a", 0, 0, 0], ["Ti", "1a", 0.4943, 0, 0.1326], ["Ti", "1b", 0.5772, 0.5, 0.506], ["Pd", "1a", 0.4081, 0, 0.7551], ["Pd", "1a", 0.8972, 0, 0.3785], ["Pd", "1b", 0.1885, 0.5, 0.2594], ["Pd", "1b", 0.6798, 0.5, 0.8796], ["As", "1a", 0.3098, 0, 0.4403], ["As", "1a", 0.812, 0, 0.6899], ["As", "1b", 0.2784, 0.5, 0.9382], ["As", "1b", 0.7697, 0.5, 0.1984]], "relaxed_in": "r²SCAN", "starting_structure": "a calculated one from the Open Quantum Materials Database"}, "ground_state": {"method": "r²SCAN", "program": "our DFT code", "energy_above_hull_meV_per_atom": 35, "magnetic_order": "none"}, "notes_on_the_results": {"notes": ["Part of Hf 5d lies far down, among the s bands, which pull its lower mark down to −8.5 eV, so that isn't given as a value.", "Within 1.5 eV of the Fermi level the density of states, per eV and atom and averaged over about 0.1 eV, is highest (1.06) at +0.50 eV. Within 1.5 eV of the Fermi level it is lowest (0.15) at −0.05 eV."]}, "run_times": {"this_property": ["Our DFT code, r²SCAN single point with density of states (11 atoms, 270 k-points, 1,530-point k-mesh for the density of states): 92 s on 16 vCPUs (AMD EPYC)."]}}